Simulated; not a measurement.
{"formula": "Eu3UO7", "space_group": "P-1", "property": "band gap", "method": {"name": "HSE06, without phonons or spin–orbit coupling", "program": "dft", "known_error": "We have no test on trivalent europium, whose empty 4f level may set the gap, and in our tests on three chalcogenides of divalent europium, whose gaps start from 4f levels, HSE06 was 1 to 1.5 eV narrower than the measured gap."}, "notes": ["The least direct gap is taken within one spin.", "Spin–orbit coupling, which is left out, may narrow this gap, as it does those of UO₃'s forms by 0.4 to 1.0 eV (Wei et al., 2025).", "Without it, HSE06's gaps for four of those are 0.3 to 1.3 eV wider than the measured ones.", "HSE06 with spin–orbit coupling isn't set up here for magnets.", "Coordinates of k are in the reciprocal axes of the conventional cell.", "The remaining notes are on the crystal's structure and ground state.", "r²SCAN can make the volume of a compound of divalent Eu 5% too small. It also binds trivalent Eu too weakly, by about 0.6 eV for each Eu atom beyond its usual error, in our test against measurement.", "r²SCAN can choose the wrong magnetic order in a metal."], "caution": "The crystal's structure or ground state is in some doubt; see the notes after the results.", "structure": {"cell": {"a": 6.614, "b": 6.685, "c": 7.979, "alpha": 89.71, "beta": 72.68, "gamma": 81.72}, "sites": [["Eu", "2i", 0.004, 0.5371, 0.2481], ["Eu", "2i", 0.465, 0.2776, 0.3807], ["Eu", "2i", 0.4821, 0.2642, 0.8863], ["U", "1a", 0, 0, 0], ["U", "1b", 0, 0, 0.5], ["O", "2i", 0.063, 0.2854, 0.0168], ["O", "2i", 0.0699, 0.2909, 0.453], ["O", "2i", 0.0957, 0.8823, 0.2249], ["O", "2i", 0.3101, 0.9323, 0.472], ["O", "2i", 0.33, 0.9369, 0.8795], ["O", "2i", 0.3551, 0.4367, 0.666], ["O", "2i", 0.361, 0.4491, 0.1556]], "relaxed_in": "r²SCAN", "starting_structure": "a guess, made by putting other elements into another crystal's structure, and relaxing or resizing it with learned potentials"}, "values": {"band_gap_eV": 0.09, "gap_type": "indirect, but nearly direct", "valence_top_at": "zone-boundary point k = (0, 0, 0.5)", "conduction_bottom_at": "zone-boundary point k = (0.5, 0.5, 0)", "least_direct_gap_eV": 0.11, "least_direct_gap_at": "zone-boundary point k = (0.5, 0.5, 0)", "band_gap_with_spin_orbit_eV": null}, "ground_state": {"method": "r²SCAN", "program": "dft", "energy_above_hull_meV_per_atom": 0, "band_gap_eV": 0.0, "band_gap_with_spin_orbit_eV": 0.0, "magnetic_order": "ferromagnetic", "kind_of_order_is_decided_in_this_method": false}, "notes_on_the_results": {"notes": ["Both edges belong to the majority spin.", "The remaining notes are on the crystal's structure and ground state.", "Its Eu has a moment of about 6 μB, which marks it as trivalent, or nearly so. The real trivalent ion has no moment in its ground state, since its orbital moment, which is left out here, cancels its spin. r²SCAN also puts its one empty majority-spin 4f level at or just above the Fermi level, which closes any real gap or makes it far too narrow.", "The magnetic order is undecided, since the lowest states are too close to rank with confidence.", "The ground state's Fermi level lies about 0.1 eV above a gap of about 0.3 eV, with 2 electrons between them for every 22 atoms. r²SCAN puts europium's filled 4f states too high, which often closes a gap, and then makes its magnetic order unreliable. In that functional the crystal's electrons nearly fill whole bands, so the real one may well be a semiconductor."]}, "run_times": {"this_property": ["HSE06 single point with band energies, 3 runs (22 atoms, 48 k-points, spin-polarised): from 57 min to 2.1 h (both of those: bands at 13 k-points) on 32 vCPUs (Intel Xeon), summing to 4.7 h.", "PBEsol+U single point, 2 runs (22 atoms, 12 k-points, spin-polarised): 2.5 to 3.6 min each on 4 vCPUs (Intel Xeon).", "PBEsol+U search for the lowest filling of the orbitals (22 atoms, 12 k-points, spin-polarised, light settings): 17 min on 4 vCPUs (Intel Xeon).", "Together these used 151 vCPU-hours."]}}